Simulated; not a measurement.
{"formula": "Ba3Pt4As4", "space_group": "Immm", "property": "electric field gradients and quadrupole couplings", "method": {"name": "r²SCAN", "program": "dft", "known_error": "In our tests on 74 crystals, 83 quadrupole couplings of various elements lay typically 10% from the measured ones, and within 25% four times in five, though small ones can be far off."}, "notes": ["The gradients are for atoms at rest. Vzz is the tensor's principal value of largest size. A coupling is the size of eQVzz/h, for the isotope's tabulated quadrupole moment Q (Stone, IAEA, INDC(NDS)-0833, 2021). A site's number counts its element's sites in the structure's order.", "Spin–orbit coupling is left out, which can move the gradients at and beside Pt. In our tests it moved some heavy elements' by next to nothing, and Bi's in Bi₂Se₃ by over half."], "caution": "Some of these results are doubtful; see the notes after them.", "structure": {"cell": {"a": 4.503, "b": 4.713, "c": 24.794}, "sites": [["Ba", "2a", 0, 0, 0], ["Ba", "4j", 0.5, 0, 0.1483], ["Pt", "4i", 0, 0, 0.4441], ["Pt", "4j", 0.5, 0, 0.2941], ["As", "4i", 0, 0, 0.2487], ["As", "4j", 0.5, 0, 0.4007]], "relaxed_in": "r²SCAN", "starting_structure": "a calculated one from the Alexandria database"}, "values": {"sites": {"Ba1": {"Vzz_1e21_V_per_m2": 10.1, "asymmetry": 0.92, "isotope": "137Ba", "quadrupole_coupling_size_MHz": 57.9, "highest_NQR_line_MHz": 32.8}, "Ba2": {"Vzz_1e21_V_per_m2": -3.16, "asymmetry": 0.01, "isotope": "137Ba", "quadrupole_coupling_size_MHz": 18.1, "highest_NQR_line_MHz": 9.03}, "Pt1": {"Vzz_1e21_V_per_m2": null}, "Pt2": {"Vzz_1e21_V_per_m2": null}, "As1": {"Vzz_1e21_V_per_m2": -11.5, "asymmetry": 0.63, "Vzz_axis": "along c", "isotope": "75As", "quadrupole_coupling_size_MHz": 86.7, "highest_NQR_line_MHz": 46.1}, "As2": {"Vzz_1e21_V_per_m2": -13.8, "asymmetry": 0.07, "Vzz_axis": "along b", "isotope": "75As", "quadrupole_coupling_size_MHz": 104, "highest_NQR_line_MHz": 52.0}}}, "ground_state": {"method": "r²SCAN", "program": "dft", "energy_above_hull_meV_per_atom": 56, "magnetic_order": "none"}, "notes_on_the_results": {"notes": ["In 10²¹ V/m², Vzz comes out as −23.0 (asymmetry 0.81) at Pt1 and +8.09 (asymmetry 0.38) at Pt2. That isn't given as a value, since it's what is left of large parts that cancel, on which our codes have disagreed.", "By Löwdin's projections, As1's p orbital along the axis of Vzz holds 1.26 electrons, and the two across it 1.09 each on average; As2's p orbital along the axis of Vzz holds 1.37 electrons, and the two across it 1.17 each on average. These counts move charge from anions to cations, so they compare only between sites with like neighbours, and to about 0.03 electron. In our tests such counts followed large changes of a gradient, but not always those of about 10%.", "At Ba1 and Ba2, a coarser mesh of k-points may change the gradient by up to a quarter, or by 0.04 × 10²¹ V/m² where it is small.", "Where the asymmetry is near 1, Vzz's sign and axis say little."]}, "run_times": {"this_property": ["r²SCAN single point with electric field gradients, 2 runs (11 atoms): 17 s (432 k-points) and 23 s (768 k-points) on 16 vCPUs (AMD EPYC).", "r²SCAN single point (11 atoms, 432 k-points): 13 s on 16 vCPUs (AMD EPYC).", "Together these used 14 vCPU-minutes."]}}